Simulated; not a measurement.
{"formula": "NaEr(PO4)F", "space_group": "C2/m", "property": "shifts of the vibrations at Γ with pressure", "method": {"name": "harmonic modes at Γ, from force constants by perturbation theory in r²SCAN, in cells with 2% less and more volume, with the shape and atoms relaxed", "program": "Our DFT code, with our own scripts for the modes and their slopes", "known_error": "In our tests on 14 insulators without moments, half of 62 measured slopes, all under 10 cm⁻¹ per GPa, were met within 0.4, and nine in ten within 1.1."}, "notes": ["A Grüneisen parameter is −d ln ν/d ln V, and a slope is that times the frequency over the bulk modulus, both at zero pressure and 0 K.", "In our tests, two codes' Grüneisen parameters differed by up to 0.15 for lines above 170 cm⁻¹, and mostly by up to 0.4 for those from 90 to 150, and none under 90 was compared. For a line near 90 cm⁻¹ that pressure softens fast, they were −5.9 and −4.4.", "Polar modes are taken at their transverse frequencies.", "The cell's angles change too, so the axes' changes needn't add up to the volume's.", "Our tests of these vibrations against measurement had no crystal with a partly filled 4f shell in the core.", "The remaining notes are on the crystal's structure and ground state.", "Er is calculated as trivalent, with its 4f electrons held in the core, so their moment and levels are left out. Its PAW file is pslibrary's, regenerated with an added f projector that was set by agreement with VASP.", "The gap in r²SCAN is usually too narrow, but the 4f levels that are left out, above all Pr's and Tb's, can really lie inside a wide gap, and make the real one narrower still."], "structure": {"cell": {"a": 8.849, "b": 6.876, "c": 6.423, "beta": 106.17}, "sites": [["Na", "4g", 0, 0.2058, 0], ["Er", "4i", 0.2165, 0, 0.6158], ["P", "4i", 0.3462, 0, 0.2236], ["O", "4i", 0.2418, 0, 0.9894], ["O", "4i", 0.4802, 0, 0.7715], ["O", "8j", 0.1949, 0.3232, 0.654], ["F", "4i", 0.0186, 0, 0.3118]], "relaxed_in": "r²SCAN", "starting_structure": "a measured one from the Crystallography Open Database"}, "values": {"highest_mode_slope_cm-1_per_GPa": 5.5, "highest_mode_gruneisen_parameter": 0.62, "least_gruneisen_parameter_of_modes_from_50_cm-1": -1.1, "modes": [{"frequency_cm-1": 84, "symmetry": "Bg", "allowed_in": "Raman", "gruneisen_parameter": 3.3, "slope_cm-1_per_GPa": 2.3, "kinetic_energy_and_motion": "Na 82%"}, {"frequency_cm-1": 107, "symmetry": "Bg", "allowed_in": "Raman", "gruneisen_parameter": 0.2, "slope_cm-1_per_GPa": 0.2, "kinetic_energy_and_motion": "Na 41%, O 32%, F 16%"}, {"frequency_cm-1": 112, "symmetry": "Bu", "allowed_in": "infrared", "gruneisen_parameter": 4.0, "slope_cm-1_per_GPa": 3.6, "kinetic_energy_and_motion": "Na 88%"}, {"frequency_cm-1": 118, "symmetry": "Au", "allowed_in": "infrared", "gruneisen_parameter": -1.1, "slope_cm-1_per_GPa": -1.1, "kinetic_energy_and_motion": "O 73%, F 22%; turns PO₄ groups"}, {"frequency_cm-1": 119, "symmetry": "Ag", "allowed_in": "Raman", "gruneisen_parameter": 1.1, "slope_cm-1_per_GPa": 1.1, "kinetic_energy_and_motion": "Er 87%"}, {"frequency_cm-1": 125, "symmetry": "Bg", "allowed_in": "Raman", "gruneisen_parameter": -0.1, "slope_cm-1_per_GPa": -0.1, "kinetic_energy_and_motion": "O 35%, F 23%, Er 22%"}, {"frequency_cm-1": 142, "symmetry": "Bg", "allowed_in": "Raman", "gruneisen_parameter": 0.2, "slope_cm-1_per_GPa": 0.3, "kinetic_energy_and_motion": "O 46%, Er 26%"}, {"frequency_cm-1": 154, "symmetry": "Ag", "allowed_in": "Raman", "gruneisen_parameter": 0.8, "slope_cm-1_per_GPa": 1.1, "kinetic_energy_and_motion": "Er 81%"}, {"frequency_cm-1": 156, "symmetry": "Au", "allowed_in": "infrared", "gruneisen_parameter": 2.5, "slope_cm-1_per_GPa": 3.2, "kinetic_energy_and_motion": "Na 70%"}, {"frequency_cm-1": 162, "symmetry": "Bg", "allowed_in": "Raman", "gruneisen_parameter": 3.5, "slope_cm-1_per_GPa": 4.7, "kinetic_energy_and_motion": "Na 47%, F 22%, O 17%"}, {"frequency_cm-1": 166, "symmetry": "Bu", "allowed_in": "infrared", "gruneisen_parameter": 2.6, "slope_cm-1_per_GPa": 3.6, "kinetic_energy_and_motion": "Na 64%, O 21%"}, {"frequency_cm-1": 172, "symmetry": "Ag", "allowed_in": "Raman", "gruneisen_parameter": 1.34, "slope_cm-1_per_GPa": 1.9, "kinetic_energy_and_motion": "O 66%"}, {"frequency_cm-1": 183, "symmetry": "Au", "allowed_in": "infrared", "gruneisen_parameter": 0.41, "slope_cm-1_per_GPa": 0.6, "kinetic_energy_and_motion": "O 73%"}, {"frequency_cm-1": 194, "symmetry": "Bu", "allowed_in": "infrared", "gruneisen_parameter": 2.72, "slope_cm-1_per_GPa": 4.3, "kinetic_energy_and_motion": "O 30%, Er 25%, Na 22%"}, {"frequency_cm-1": 203, "symmetry": "Bu", "allowed_in": "infrared", "gruneisen_parameter": 2.39, "slope_cm-1_per_GPa": 4.0, "kinetic_energy_and_motion": "O 44%, Er 33%; shifts PO₄ groups"}, {"frequency_cm-1": 205, "symmetry": "Bg", "allowed_in": "Raman", "gruneisen_parameter": 1.05, "slope_cm-1_per_GPa": 1.8, "kinetic_energy_and_motion": "O 62%"}, {"frequency_cm-1": 212, "symmetry": "Au", "allowed_in": "infrared", "gruneisen_parameter": 2.14, "slope_cm-1_per_GPa": 3.7, "kinetic_energy_and_motion": "F 35%, O 28%, Na 16%"}, {"frequency_cm-1": 219, "symmetry": "Ag", "allowed_in": "Raman", "gruneisen_parameter": 2.79, "slope_cm-1_per_GPa": 5.0, "kinetic_energy_and_motion": "O 45%, Na 25%, Er 17%"}, {"frequency_cm-1": 238, "symmetry": "Ag", "allowed_in": "Raman", "gruneisen_parameter": 2.08, "slope_cm-1_per_GPa": 4.0, "kinetic_energy_and_motion": "Na 51%, O 39%"}, {"frequency_cm-1": 238, "symmetry": "Bu", "allowed_in": "infrared", "gruneisen_parameter": 1.32, "slope_cm-1_per_GPa": 2.6, "kinetic_energy_and_motion": "O 78%; turns PO₄ groups"}, {"frequency_cm-1": 273, "symmetry": "Ag", "allowed_in": "Raman", "gruneisen_parameter": 1.88, "slope_cm-1_per_GPa": 4.2, "kinetic_energy_and_motion": "O 60%, P 28%; shifts PO₄ groups"}, {"frequency_cm-1": 282, "symmetry": "Bu", "allowed_in": "infrared", "gruneisen_parameter": 1.53, "slope_cm-1_per_GPa": 3.5, "kinetic_energy_and_motion": "F 65%, O 21%"}, {"frequency_cm-1": 296, "symmetry": "Au", "allowed_in": "infrared", "gruneisen_parameter": 1.94, "slope_cm-1_per_GPa": 4.7, "kinetic_energy_and_motion": "O 80%; turns PO₄ groups"}, {"frequency_cm-1": 301, "symmetry": "Bg", "allowed_in": "Raman", "gruneisen_parameter": 2.19, "slope_cm-1_per_GPa": 5.4, "kinetic_energy_and_motion": "O 73%; stretches Er–O"}, {"frequency_cm-1": 357, "symmetry": "Ag", "allowed_in": "Raman", "gruneisen_parameter": 1.23, "slope_cm-1_per_GPa": 3.6, "kinetic_energy_and_motion": "F 86%; stretches Er–F"}, {"frequency_cm-1": 385, "symmetry": "Bu", "allowed_in": "infrared", "gruneisen_parameter": 1.7, "slope_cm-1_per_GPa": 5.4, "kinetic_energy_and_motion": "F 80%; stretches Er–F"}, {"frequency_cm-1": 390, "symmetry": "Ag", "allowed_in": "Raman", "gruneisen_parameter": 1.27, "slope_cm-1_per_GPa": 4.1, "kinetic_energy_and_motion": "F 90%; stretches Er–F"}, {"frequency_cm-1": 395, "symmetry": "Bg", "allowed_in": "Raman", "gruneisen_parameter": 0.24, "slope_cm-1_per_GPa": 0.8, "kinetic_energy_and_motion": "O 98%; bends PO₄ groups"}, {"frequency_cm-1": 405, "symmetry": "Au", "allowed_in": "infrared", "gruneisen_parameter": 0.29, "slope_cm-1_per_GPa": 0.9, "kinetic_energy_and_motion": "O 95%; bends PO₄ groups"}, {"frequency_cm-1": 459, "symmetry": "Bu", "allowed_in": "infrared", "gruneisen_parameter": 0.55, "slope_cm-1_per_GPa": 2.1, "kinetic_energy_and_motion": "O 87%; bends PO₄ groups"}, {"frequency_cm-1": 464, "symmetry": "Ag", "allowed_in": "Raman", "gruneisen_parameter": 0.77, "slope_cm-1_per_GPa": 2.9, "kinetic_energy_and_motion": "O 93%; bends PO₄ groups"}, {"frequency_cm-1": 547, "symmetry": "Bu", "allowed_in": "infrared", "gruneisen_parameter": 0.31, "slope_cm-1_per_GPa": 1.4, "kinetic_energy_and_motion": "O 69%, P 31%; bends PO₄ groups"}, {"frequency_cm-1": 551, "symmetry": "Au", "allowed_in": "infrared", "gruneisen_parameter": 0.25, "slope_cm-1_per_GPa": 1.1, "kinetic_energy_and_motion": "O 71%, P 28%; bends PO₄ groups"}, {"frequency_cm-1": 569, "symmetry": "Ag", "allowed_in": "Raman", "gruneisen_parameter": 0.34, "slope_cm-1_per_GPa": 1.6, "kinetic_energy_and_motion": "O 73%, P 25%; bends PO₄ groups"}, {"frequency_cm-1": 576, "symmetry": "Bg", "allowed_in": "Raman", "gruneisen_parameter": 0.3, "slope_cm-1_per_GPa": 1.4, "kinetic_energy_and_motion": "O 71%, P 28%; bends PO₄ groups"}, {"frequency_cm-1": 618, "symmetry": "Bu", "allowed_in": "infrared", "gruneisen_parameter": 0.46, "slope_cm-1_per_GPa": 2.4, "kinetic_energy_and_motion": "O 68%, P 30%; bends PO₄ groups"}, {"frequency_cm-1": 624, "symmetry": "Ag", "allowed_in": "Raman", "gruneisen_parameter": 0.49, "slope_cm-1_per_GPa": 2.5, "kinetic_energy_and_motion": "O 74%, P 25%; bends PO₄ groups"}, {"frequency_cm-1": 989, "symmetry": "Au", "allowed_in": "infrared", "gruneisen_parameter": 0.81, "slope_cm-1_per_GPa": 6.6, "kinetic_energy_and_motion": "O 58%, P 42%; stretches P–O antisymmetrically"}, {"frequency_cm-1": 991, "symmetry": "Bu", "allowed_in": "infrared", "gruneisen_parameter": 0.73, "slope_cm-1_per_GPa": 5.9, "kinetic_energy_and_motion": "O 99%; stretches P–O symmetrically"}, {"frequency_cm-1": 1005, "symmetry": "Ag", "allowed_in": "Raman", "gruneisen_parameter": 0.69, "slope_cm-1_per_GPa": 5.7, "kinetic_energy_and_motion": "O 99%; stretches P–O symmetrically"}, {"frequency_cm-1": 1027, "symmetry": "Bg", "allowed_in": "Raman", "gruneisen_parameter": 0.77, "slope_cm-1_per_GPa": 6.5, "kinetic_energy_and_motion": "O 61%, P 39%; stretches P–O antisymmetrically"}, {"frequency_cm-1": 1051, "symmetry": "Bu", "allowed_in": "infrared", "gruneisen_parameter": 0.65, "slope_cm-1_per_GPa": 5.6, "kinetic_energy_and_motion": "O 59%, P 41%; stretches P–O antisymmetrically"}, {"frequency_cm-1": 1071, "symmetry": "Ag", "allowed_in": "Raman", "gruneisen_parameter": 0.68, "slope_cm-1_per_GPa": 6.0, "kinetic_energy_and_motion": "O 58%, P 42%; stretches P–O antisymmetrically"}, {"frequency_cm-1": 1073, "symmetry": "Ag", "allowed_in": "Raman", "gruneisen_parameter": 0.64, "slope_cm-1_per_GPa": 5.7, "kinetic_energy_and_motion": "O 59%, P 41%; stretches P–O antisymmetrically"}, {"frequency_cm-1": 1089, "symmetry": "Bu", "allowed_in": "infrared", "gruneisen_parameter": 0.62, "slope_cm-1_per_GPa": 5.5, "kinetic_energy_and_motion": "O 61%, P 39%; stretches P–O antisymmetrically"}], "bulk_modulus_GPa": 122, "percent_change_of_axes_for_1_percent_of_volume": {"a": 0.34, "b": 0.31, "c": 0.35}}, "ground_state": {"method": "r²SCAN", "program": "our DFT code", "energy_above_hull_meV_per_atom": 2, "magnetic_order_without_4f_moments": "none"}, "notes_on_the_results": {"notes": ["A separate calculation of its harmonic spectrum, by frozen waves, found no imaginary mode at its own wavevectors."]}, "run_times": {"this_property": ["Our DFT code, r²SCAN relaxation in a fixed cell, 7 runs (16 atoms, 243 k-points): from 14 s (1 step) to 25 s (6 steps) on 16 vCPUs (AMD EPYC), summing to 2.2 min.", "Our DFT code, r²SCAN DFPT Γ-point phonons with their ground state, 3 runs (16 atoms, 48 k-points): 4.2 to 7.9 min each on 16 vCPUs (Intel Xeon), summing to 17 min.", "Together these used 5.2 vCPU-hours."]}}